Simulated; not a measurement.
{"formula": "CuFeBr3Cl", "space_group": "P1", "property": "refractive index and optical absorption", "method": {"name": "r²SCAN+U+rVV10 by independent particles, moved to HSE06's gap, without excitons, local fields, phonons or spin–orbit coupling", "program": "dft", "known_error": "We have no test on magnets, and in our tests on 54 other crystals with direct gaps over 1.2 eV, it missed the refractive index measured below the gap by 3% on average."}, "notes": ["In a magnet one shift for all transitions is crude, and those within an ion's own shell, which colour many such crystals, are missing.", "The onsets share the error of HSE06's gap. In our tests on 44 magnetic insulators of 3d metals, HSE06 missed the measured gap, mostly an edge of absorption, by 0.7 eV on average, and was usually too wide.", "The remaining notes are on the crystal's structure and ground state.", "r²SCAN binds monovalent Cu in halides too weakly against divalent Cu and the metal, by 0.3 to 0.5 eV for each Cu atom in our tests against measurement. So it makes the real CuCl, CuBr and CuI unstable, and halides with less Cu too stable.", "In our tests on five chlorides and bromides, the gap in r²SCAN with a U was up to 1.5 eV too narrow.", "r²SCAN+U+rVV10 can choose the wrong magnetic order, or give one to a crystal that really has none."], "values": {"refractive_index_at_long_wavelengths": 2.23, "electronic_permittivity": 4.95, "refractive_index_at_589_nm": 3.3, "refractive_index_at_589_nm_by_polarisation": {"at 14° from b": 3.04, "at 16° from a": 3.05, "nearly perpendicular to the ab plane": 3.76}, "birefringence_at_long_wavelengths": 0.165, "birefringence_at_589_nm": 0.722, "abbe_number": null, "onset_of_direct_absorption_at_1_per_μm_eV": 2.11, "onset_above_band_gap_eV": 0.03, "onset_of_direct_absorption_at_10_per_μm_eV": 2.19, "direct_absorption_at_589_nm_per_μm": 0, "efficiency_of_an_ideal_solar_cell_0.5_μm_thick_by_direct_absorption_percent": 19.2}, "structure": {"cell": {"a": 5.509, "b": 5.518, "c": 6.547, "alpha": 114.95, "beta": 114.5, "gamma": 89.82}, "sites": [["Cu", "1a", 0, 0, 0], ["Fe", "1a", 0.7568, 0.242, 0.4866], ["Br", "1a", 0.1343, 0.121, 0.7422], ["Br", "1a", 0.3862, 0.8614, 0.2419], ["Br", "1a", 0.6228, 0.6105, 0.7414], ["Cl", "1a", 0.8712, 0.3559, 0.2438]], "relaxed_in": "r²SCAN+U+rVV10 (U = 2.5 eV on Fe)", "starting_structure": "a calculated one from the Open Quantum Materials Database"}, "ground_state": {"method": "r²SCAN+U+rVV10", "program": "dft", "energy_above_hull_meV_per_atom": 82, "magnetic_order": "antiferromagnetic"}, "notes_on_the_results": {"notes": ["Every transition is moved up by 0.99 eV, which makes the least direct gap 2.11 eV, as in HSE06. The band gap in HSE06 is 2.08 eV, and without phonons nothing is absorbed between the two.", "The transition across r²SCAN+U+rVV10's least direct gap is weak: its Kane energy 2|p|²/m is 0.06 eV, as a mean over polarisations. No transition at that point up to 3.0 eV higher has a mean Kane energy of 1 eV. But absorption is strong just above that gap, so the transition across the least direct gap doesn't describe the edge.", "The polarisations' onsets lie close together: their spread, from where one reaches 1 per μm to where all do, is 0.05 eV.", "Up to 9 eV, the mean ε₂, smoothed by 0.1 eV, has peaks of 9.2 at 2.5 eV, 2.0 at 4.3 eV and 1.9 at 6.6 eV.", "The mean index doesn't rise from 656 nm to 486, where it is 2.71 and 2.19, so it has no Abbe number.", "Sunlight (AM1.5G) offers 12.9 mA/cm² above the band gap of 2.08 eV, of which a film 500 nm thick on a mirror, with no reflection at its front, absorbs 11.8. With only the radiative loss of a perfect absorber with that gap, a film's efficiency would be 19.2%."]}, "run_times": {"this_property": ["HSE06 single point with band energies (12 atoms, 24 k-points, bands at 4 k-points, spin-polarised): 25 s on 16 vCPUs (AMD EPYC).", "r²SCAN+U+rVV10 single point with independent-particle optics (12 atoms, 147 k-points, 131 bands, k·p interpolation between the k-points, spin-polarised): 91 s on 16 vCPUs (AMD EPYC).", "r²SCAN+U+rVV10 single point with independent-particle optics (12 atoms, 147 k-points, 1 k-point for the optics, 29 empty bands, spin-polarised): 82 s on 16 vCPUs (AMD EPYC).", "Together these used 53 vCPU-minutes."]}}